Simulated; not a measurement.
{"formula": "C7H17NaO10", "space_group": "P2_1", "property": "relaxed structure and formation energy", "method": {"name": "r²SCAN+rVV10", "program": "dft", "known_error": "On molecular and organic crystals with hydrogen in our tests, none with a Hubbard U, it put 14 formation energies 0.1 eV per atom below their measured enthalpies, and made volumes 5% too small, on average. Its competing phases and elements may have used one too. Put on one zero, their energies agreed within 0.13 meV per atom in nine of ten, but about one magnetic run in fifty ended in another state."}, "notes": ["The hull is built from a list of measured and predicted phases of these elements, in the same method. Most of those were relaxed by a learned potential and then loosely by DFT, which in a few left the potential's cell as it was.", "The formation energy leaves out zero-point energy, which matters with so much hydrogen.", "An organic compound can lie far above the hull and still keep, since its bonds change only over high barriers.", "The groups are judged by their atoms' distances, and leave out bonds to metals.", "A label such as H1 counts that element's sites, in the structure's order.", "The formation energy is relative to bcc Na, H₂ molecules, graphite and O₂ molecules.", "Our list of phases has no other structure of this formula, so none was compared.", "The gap in r²SCAN+rVV10 is typically 20 to 30% too narrow, by our tests."], "values": {"formation_energy_eV_per_atom": -0.796, "energy_above_hull_meV_per_atom": 147, "cohesive_energy_eV_per_atom": 4.32, "band_gap_eV": 5.19, "gap_is_direct": true, "least_direct_gap_eV": 5.19, "density_g_per_cm3": 1.69, "volume_Å3_per_atom": 8.0, "magnetic_order": "none", "covalent_groups_of_non_metals_per_formula_unit": {"C7H13O8": 1, "H2O": 2}, "dimensions_of_bonding": 2, "is_polar": true, "nearest_neighbours_Å": {"H–O": 0.97, "H–C": 1.09, "C–O": 1.24, "Na–O": 2.28}, "neighbours": {"Na": "7 O at 2.28 to 2.72 Å", "H1, H3, H5, H6 and H9": "1 O at 0.98 Å, facing 1 O at 1.76 to 1.88 Å (O–H···O 157 to 179°)", "H2": "1 O at 0.97 Å, facing 1 O at 2.06 Å (O–H···O 131°)", "H4, H10, H14 and H16": "1 O at 0.98 to 0.99 Å, facing 1 O at 1.67 to 1.74 Å (O–H···O 169 to 177°)", "H7, H8, H11, H12, H13, H15 and H17": "1 C at 1.09 to 1.10 Å", "C1, C3, C5, C6 and C7": "1 H at 1.09 to 1.10 Å, 1 O at 1.42 to 1.43 Å and 2 C at 1.52 to 1.55 Å", "C2": "2 H at 1.09 Å (108° apart), 1 O at 1.42 Å and 1 C at 1.52 Å (O–C–C 112°)", "C4": "2 O at 1.24 and 1.28 Å (125° apart) and 1 C at 1.52 Å", "O1, O2 and O9": "1 H at 0.97 to 0.99 Å, 1 C at 1.42 to 1.43 Å and 1 Na at 2.34 to 2.59 Å", "O3": "1 H at 0.98 Å, 1 C at 1.42 Å and 1 Na at 2.72 Å", "O4": "2 H at 0.98 Å (106° apart) and 1 Na at 2.39 Å", "O5": "2 H at 0.98 and 0.99 Å (105° apart)", "O6": "1 C at 1.24 Å and 1 Na at 2.39 Å", "O7": "1 H at 0.98 Å and 1 C at 1.43 Å", "O8": "1 H at 0.98 Å, 1 C at 1.42 Å and 1 Na at 2.28 Å", "O10": "1 C at 1.28 Å"}, "shortest_distances_of_other_pairs_Å": {"Na–C": 3.04}, "lowest_mixture_of_other_formulas": [{"formula": "Na2CO3·10H2O", "space_group": "Cc", "share_of_atoms": 0.514, "formation_energy_eV_per_atom": -1.212, "structure_is_from": "the Materials Project"}, {"formula": "H2O", "space_group": "R-3", "share_of_atoms": 0.3, "formation_energy_eV_per_atom": -1.067, "structure_is_from": "the Materials Project"}, {"formula": "C", "share_of_atoms": 0.186}], "energy_above_that_mixture_meV_per_atom": 147}, "structure": {"cell": {"a": 6.05, "b": 9.078, "c": 10.442, "beta": 102.52}, "sites": [["Na", "2a", 0.0054, -0.0004, 0.3027], ["H", "2a", -0.0027, 0.8662, 0.7686], ["H", "2a", 0.0356, 0.1528, 0.0923], ["H", "2a", 0.0231, 0.1801, 0.7868], ["H", "2a", 0.0957, 0.3184, 0.4662], ["H", "2a", 0.1996, 0.4725, 0.1224], ["H", "2a", 0.2379, 0.2202, 0.7343], ["H", "2a", 0.2307, 0.7208, 0.5411], ["H", "2a", 0.2377, 0.0411, 0.9372], ["H", "2a", 0.2476, 0.3079, 0.9417], ["H", "2a", 0.3074, 0.5587, 0.2499], ["H", "2a", 0.3624, 0.9246, 0.7765], ["H", "2a", 0.3873, 0.9513, 0.0796], ["H", "2a", 0.3863, 0.2216, 0.271], ["H", "2a", 0.432, 0.7999, 0.3734], ["H", "2a", 0.4169, 0.6766, 0.9709], ["H", "2a", 0.4735, 0.5064, 0.6859], ["H", "2a", 0.4251, 0.3939, 0.424], ["C", "2a", 0.2314, 0.8325, 0.5817], ["C", "2a", 0.2912, 0.0501, 0.0439], ["C", "2a", 0.2936, 0.8198, 0.733], ["C", "2a", 0.3644, 0.0863, 0.5463], ["C", "2a", 0.4025, 0.923, 0.526], ["C", "2a", 0.4399, 0.1861, 0.0781], ["C", "2a", 0.4693, 0.6988, 0.7736], ["O", "2a", 0.0154, 0.8977, 0.5353], ["O", "2a", 0.0988, 0.0541, 0.1017], ["O", "2a", 0.0985, 0.7807, 0.7803], ["O", "2a", 0.1242, 0.2618, 0.7775], ["O", "2a", 0.1615, 0.5254, 0.1962], ["O", "2a", 0.2465, 0.1578, 0.455], ["O", "2a", 0.3116, 0.3164, 0.0365], ["O", "2a", 0.3665, 0.5634, 0.725], ["O", "2a", 0.3696, 0.8977, 0.3884], ["O", "2a", 0.4558, 0.1396, 0.6586]], "relaxed_in": "r²SCAN+rVV10", "before_relaxation": {"source": "a measured one from the Crystallography Open Database", "space_group": "P2_1", "cell": {"a": 6.181, "b": 9.2, "c": 10.691, "beta": 102.94}, "sites": [["Na", "2a", 0.003, 0, 0.304], ["H", "2a", 0.022, 0.8451, 0.771], ["H", "2a", 0.05, 0.1421, 0.086], ["H", "2a", 0.06, 0.1941, 0.788], ["H", "2a", 0.06, 0.3381, 0.464], ["H", "2a", 0.188, 0.4891, 0.144], ["H", "2a", 0.232, 0.2451, 0.743], ["H", "2a", 0.239, 0.7361, 0.547], ["H", "2a", 0.246, 0.0391, 0.957], ["H", "2a", 0.268, 0.3041, 0.968], ["H", "2a", 0.279, 0.5611, 0.241], ["H", "2a", 0.354, 0.9091, 0.763], ["H", "2a", 0.379, 0.9721, 0.082], ["H", "2a", 0.408, 0.2201, 0.271], ["H", "2a", 0.422, 0.8221, 0.385], ["H", "2a", 0.429, 0.6701, 0.954], ["H", "2a", 0.446, 0.5261, 0.692], ["H", "2a", 0.454, 0.3931, 0.432], ["C", "2a", 0.2325, 0.833, 0.5813], ["C", "2a", 0.2947, 0.0518, 0.0526], ["C", "2a", 0.2964, 0.8193, 0.729], ["C", "2a", 0.3619, 0.0861, 0.5456], ["C", "2a", 0.3989, 0.9229, 0.527], ["C", "2a", 0.4435, 0.1838, 0.0861], ["C", "2a", 0.4674, 0.6993, 0.7684], ["O", "2a", 0.0194, 0.8968, 0.5369], ["O", "2a", 0.1045, 0.0581, 0.1077], ["O", "2a", 0.1066, 0.7807, 0.7767], ["O", "2a", 0.1385, 0.2655, 0.7793], ["O", "2a", 0.1576, 0.5302, 0.195], ["O", "2a", 0.2452, 0.1552, 0.4563], ["O", "2a", 0.3235, 0.3139, 0.0437], ["O", "2a", 0.3656, 0.5658, 0.7196], ["O", "2a", 0.3659, 0.8975, 0.3918], ["O", "2a", 0.457, 0.1384, 0.6542]]}}, "measured": ["Measured at 292 K: a = 6.181 Å, b = 9.200 Å, c = 10.691 Å and β = 102.94° (Park and Lee, Acta Crystallographica C, 2001; COD 2011680). The relaxed volume is 5.5% smaller. In the measured cell, the relaxed fractional coordinates put every atom but H within 0.10 Å of its measured place, and every H within 0.30 Å. A measured place of H is often rough, above all where it was found with X-rays, which hardly see H and put it too near the atom that it is bonded to."], "notes_on_the_results": {"notes": ["DFT reaches this structure both by itself and after a learned potential has taken the relaxation's first steps. No distortion of lower symmetry was looked for, except any that an order of spins or orbitals brings, so the crystal may be unstable against one.", "Its volume ends 6% smaller than in the measured structure from which it began. The calculation leaves out thermal and zero-point expansion.", "The strongest bonds, judged by their lengths, form layers and separate H₂O groups, and the shortest contact between those is H–O at 1.71 Å. Between atoms other than H it is O–O at 2.69 Å.", "No moments survive from a start with parallel spins.", "The band gap is direct, at the zone-boundary point k = (0, 0, 0.5). The conduction bands are as low at a point near k = (0.1, 0, 0.13), to within 0.01 eV. Here k is in the reciprocal axes of the conventional cell."]}, "run_times": {"relaxation_and_ground_state": ["The learned potential PET-MAD, first guess at the structure, which DFT may not use (70 atoms): 57 s on 4 vCPUs (AMD EPYC).", "r²SCAN+rVV10 single point, 2 runs (70 atoms, 16 k-points, spin-polarised): 23 to 26 s each on 16 vCPUs (AMD EPYC).", "r²SCAN+rVV10 relaxation, 3 runs (70 atoms): from 30 s (12 k-points, 11 steps) to 47 s (16 k-points, 13 steps) on 16 vCPUs (AMD EPYC), summing to 1.9 min.", "r²SCAN+rVV10 single point with band energies, 2 runs (70 atoms, 20 k-points): 31 s (bands at 22 k-points) and 49 s (bands at 57 k-points) on 16 vCPUs (AMD EPYC).", "Together these used 69 vCPU-minutes."]}}